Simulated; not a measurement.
{"film": "amorphous silicon oxycarbide with 9% C and no H", "gas": "NO", "method": "Plane-wave PAW DFT in VASP 6.6.1, at Γ, in fixed periodic cells with one neutral molecule or atom of the gas. The learned potential PET-MAD-S 1.6, with D3, proposed the sites and paths, and chose the optimiser's steps. It knows no spin, so it was shown N₂ in place of NO. The search can therefore miss places where NO takes an electron from the film or reacts with it. Any structure here was then relaxed on r²SCAN+rVV10's own forces, with a cutoff of 400 eV and VASP's standard PAW datasets for most non-metals. Those settings also gave the vibrations, and leave multiple bonds such as N₂'s about 1% too long. Energies are single points at those structures, with more accurate datasets and a cutoff of 600 eV, in r²SCAN+rVV10, rev-vdW-DF2, PBE0-D3(BJ) and r²SCAN. The last lacks long-range dispersion, and any of them may prefer another site or path than the first's. NO is held in its doublet, and DFT tried it both ways round at each proposed place. Energies have no zero-point or thermal term, unless they say so.", "cells": "The film is modelled by 5 periodic cells, with no surface, which were chosen from 12 for a low energy and a wide gap. Each was built from chosen groups, with no dangling bond, by Wooten, Winer and Weaire's bond switching on our own rough springs, at a chosen 2.3 g/cm³, so its chemistry is assumed, and a deposited film has more defects. The learned potential PET-MAD-S 1.6 then relaxed each, with or without a brief anneal, and kept whichever of 50 or more local disturbances lowered it, and r²SCAN+rVV10 relaxed it to zero stress. This case tried 5 of them, with their atoms relaxed again in VASP.", "check_against_measurements": "This case has no verdict of its own. r²SCAN+rVV10's medians, with zero-point energy, were compared with measurements by marks that were set beforehand. For He, Ne, H₂, O₂, Ar and N₂ in plain, melt-quenched amorphous SiO₂ they're 0.07 eV from silica glass's heats of solution on average, and five bind too strongly. That passes the mark of 0.1 eV, but is 64% of their mean size, so it shows little more than that they're small. SiO₂ of ordinary density that was built by bond switching does the same.", "known_errors": "These are in r²SCAN+rVV10, with percentages of the values' mean size. A case's cells scatter by 0.12 eV (33%) on average, as a standard deviation, so a median of five is itself rough. In cells of 22 films, nearly all of light elements, eight k-points, relaxing at the final settings, or single points in a second code (our DFT code) each moved the value by at most 0.006 eV (under 2%) on average, as did eight copies of the cell with one molecule, in the learned potential. A harder search from another seed found a site more than 0.05 eV lower in 1 of 30 cells, by 0.38 eV (57% of that one).", "film_alone": {"atoms_in_a_cell": {"Si": 42, "C": 10, "O": 64}, "density_g_per_cm3": 2.39, "median_gap_at_Γ_eV": {"r²SCAN+rVV10": 5.06, "rev-vdW-DF2": 4.44, "PBE0-D3(BJ)": 6.71, "r²SCAN": 5.12}}, "definitions": "A cell's energy of solution is that of moving one molecule or atom from the vacuum to the lowest site found in that cell, and is negative where it binds. The gas has to stay whole, with no new covalent bond, though it may bind to a metal's ion, and H₂O, NH₃, HF and H₂ to any cation. The potential relaxed it from dozens of starts in each cell, and r²SCAN+rVV10 from the lowest few of those. A real film also has rare sites that cells so small lack, which could hold the first of a gas more tightly. The gas's vibrations are harmonic, with the film held. One whose force constant is negative or under 0.05 eV/Å² is listed as soft, and is raised to that wherever it's used. The film's strain energy is that of its atoms as they stand, with the gas taken away, minus the relaxed film's. Two of the film's atoms count as bonded up to 0.33 Å beyond their covalent radii's sum, but not a metal to a metal, Si or Ge, nor two cations that only share an edge. A bond is listed as broken or made only if their distance also changes by more than 0.5 Å.", "cells_with_a_value": 5, "free_gas_in_r²SCAN+rVV10": {"bonds_Å": [1.165], "wavenumbers_per_cm": [1990]}, "median_energy_of_solution_eV": {"r²SCAN+rVV10": -0.38, "rev-vdW-DF2": -0.33, "PBE0-D3(BJ)": -0.3, "r²SCAN": -0.14}, "methods_with_dispersion_agree": {"on_the_sign": true, "spread_eV": 0.08, "as_a_percent_of_r²SCAN+rVV10's": 21}, "r²SCAN+rVV10's_median_with_the_gas's_zero-point_energy_eV": -0.35, "by_cell": {"cell 1": {"energy_above_the_free_gas_eV": {"r²SCAN+rVV10": -0.38, "rev-vdW-DF2": -0.33, "PBE0-D3(BJ)": -0.31, "r²SCAN": -0.14}, "r²SCAN+rVV10": {"zero-point_energy_above_the_free_gas's_eV": 0.03, "gas's_wavenumbers_per_cm": [50, 60, 100, 130, 160, 1990], "gas's_bonds_Å": [1.165], "nearest_contacts_Å": "N···O 2.99, N···O 3.02, N···O 3.08, N···O 3.16, O···O 3.18, O···O 3.18", "gas's_Bader_charge": -0.01, "gas's_share_of_its_free_spin": 0.97, "from_its_centre_to_the_untouched_film's_nearest_atom_Å": 3.04, "film's_largest_move_Å": "O 0.04", "film's_strain_energy_eV": 0.01, "film's_bonds_changed": "none", "gas's_atoms_from_its_centre_Å": "N 0.10 -0.12 0.60; O -0.09 0.11 -0.53", "film's_atoms_within_4_Å_of_that_centre": "O -1.14 2.57 1.21; O 0.57 -3.00 -0.74; O 1.40 2.83 0.56; O 2.74 -1.67 -0.70; O -2.15 -1.55 1.95; O 3.02 0.88 1.28; Si 0.32 3.03 1.73; O 2.08 -2.05 1.97; O -1.39 -1.89 -2.65; Si 1.87 -2.68 -1.65; O 1.31 -1.98 -2.98; O 0.80 2.26 3.02; O 1.31 -0.21 3.62; Si 2.91 2.47 0.88; Si -0.11 -1.57 -3.62; Si 3.17 -2.22 0.80"}}, "cell 2": {"energy_above_the_free_gas_eV": {"r²SCAN+rVV10": -0.35, "rev-vdW-DF2": -0.33, "PBE0-D3(BJ)": -0.3, "r²SCAN": -0.14}, "r²SCAN+rVV10": {"zero-point_energy_above_the_free_gas's_eV": 0.02, "gas's_wavenumbers_per_cm": [30, 60, 70, 100, 130, 1990], "gas's_bonds_Å": [1.164], "nearest_contacts_Å": "N···O 2.87, N···O 2.94, O···O 3.20, N···Si 3.24, N···O 3.32, N···O 3.38", "gas's_Bader_charge": 0.0, "gas's_share_of_its_free_spin": 0.97, "from_its_centre_to_the_untouched_film's_nearest_atom_Å": 3.09, "film's_largest_move_Å": "Si 0.01", "film's_strain_energy_eV": 0.0, "film's_bonds_changed": "none", "gas's_atoms_from_its_centre_Å": "N -0.53 -0.13 -0.30; O 0.46 0.11 0.26", "film's_atoms_within_4_Å_of_that_centre": "O 0.32 -2.55 -1.72; O -1.61 2.42 -1.07; O 2.08 -0.24 -2.48; O 0.18 1.63 -3.10; Si -1.40 1.93 -2.65; O -1.46 -3.20 1.03; O 1.08 -3.53 0.67; Si 1.47 -3.36 -0.91; O -3.60 -1.18 -0.99"}}, "cell 3": {"energy_above_the_free_gas_eV": {"r²SCAN+rVV10": -0.35, "rev-vdW-DF2": -0.3, "PBE0-D3(BJ)": -0.28, "r²SCAN": -0.13}, "r²SCAN+rVV10": {"zero-point_energy_above_the_free_gas's_eV": 0.03, "gas's_wavenumbers_per_cm": [60, 80, 80, 100, 150, 1990], "gas's_bonds_Å": [1.164], "nearest_contacts_Å": "N···O 2.96, N···O 3.02, N···Si 3.06, O···O 3.07, N···O 3.09, O···O 3.11", "gas's_Bader_charge": 0.0, "gas's_share_of_its_free_spin": 0.97, "from_its_centre_to_the_untouched_film's_nearest_atom_Å": 3.12, "film's_largest_move_Å": "O 0.02", "film's_strain_energy_eV": 0.01, "film's_bonds_changed": "none", "gas's_atoms_from_its_centre_Å": "N -0.17 -0.53 -0.28; O 0.15 0.46 0.25", "film's_atoms_within_4_Å_of_that_centre": "O -2.71 0.97 -1.22; O 1.57 -2.05 1.85; O 1.71 0.95 -2.58; O 3.05 -1.13 -0.28; O 0.83 -1.38 -2.93; O 2.13 2.57 -0.77; O -0.29 2.96 -1.79; Si -0.76 -1.47 -3.13; O -1.43 0.00 -3.25; Si 0.76 3.45 -0.66; O 0.01 3.52 0.80; O -1.45 -2.58 -2.10; Si 3.03 -1.70 1.24; Si 2.01 -0.39 -3.39"}}, "cell 4": {"energy_above_the_free_gas_eV": {"r²SCAN+rVV10": -0.38, "rev-vdW-DF2": -0.36, "PBE0-D3(BJ)": -0.33, "r²SCAN": -0.18}, "r²SCAN+rVV10": {"zero-point_energy_above_the_free_gas's_eV": 0.02, "gas's_wavenumbers_per_cm": [40, 60, 70, 100, 130, 2000], "gas's_bonds_Å": [1.163], "nearest_contacts_Å": "N···O 2.90, N···O 3.23, N···O 3.29, N···O 3.34, N···O 3.44, N···O 3.44", "gas's_Bader_charge": -0.01, "gas's_share_of_its_free_spin": 0.97, "from_its_centre_to_the_untouched_film's_nearest_atom_Å": 3.09, "film's_largest_move_Å": "O 0.02", "film's_strain_energy_eV": 0.0, "film's_bonds_changed": "none", "gas's_atoms_from_its_centre_Å": "N 0.39 -0.40 0.26; O -0.34 0.35 -0.23", "film's_atoms_within_4_Å_of_that_centre": "O -1.28 -2.75 0.62; O 2.65 0.96 -1.61; O 0.10 1.03 3.21; O 0.47 -1.67 -2.98; O 0.53 -3.50 -1.24; Si 0.10 -0.53 3.72; Si 3.34 -0.55 -1.63; O 2.67 -1.98 -1.93; C -0.11 -2.32 3.10; O 3.79 -0.85 -0.06; Si -0.25 -3.90 0.08; Si 1.41 -2.83 -2.37; O 2.62 -2.14 2.04"}}, "cell 5": {"energy_above_the_free_gas_eV": {"r²SCAN+rVV10": -0.38, "rev-vdW-DF2": -0.35, "PBE0-D3(BJ)": -0.3, "r²SCAN": -0.13}, "r²SCAN+rVV10": {"zero-point_energy_above_the_free_gas's_eV": 0.03, "gas's_wavenumbers_per_cm": [40, 50, 80, 90, 150, 1990], "gas's_bonds_Å": [1.164], "nearest_contacts_Å": "N···O 2.97, N···O 2.99, N···O 3.09, N···O 3.26, N···O 3.28, O···O 3.34", "gas's_Bader_charge": 0.0, "gas's_share_of_its_free_spin": 0.97, "from_its_centre_to_the_untouched_film's_nearest_atom_Å": 2.91, "film's_largest_move_Å": "O 0.07", "film's_strain_energy_eV": 0.01, "film's_bonds_changed": "none", "gas's_atoms_from_its_centre_Å": "N -0.30 0.53 0.14; O 0.26 -0.46 -0.12", "film's_atoms_within_4_Å_of_that_centre": "O -1.03 -1.00 2.58; O -2.01 0.24 -2.30; O -0.13 1.89 -2.64; O -2.64 -2.08 0.91; Si -1.70 -2.44 2.15; Si -0.99 0.80 -3.46; O -1.78 -3.01 -1.24; O 2.63 -0.32 -2.60; Si -2.00 0.19 3.17; O 0.92 -2.26 -2.86; O -3.07 2.29 0.10; O -0.92 3.46 1.43; O -1.34 1.66 3.27"}}}, "run_times": ["r²SCAN+rVV10 relaxation and vibrations of the free gas, in VASP (2 atoms): 623 s on 16 vCPUs (Intel Xeon).", "single points in r²SCAN+rVV10, then rev-vdW-DF2, then r²SCAN, then PBE0-D3(BJ), in VASP, 16 runs (2 to 118 atoms): 379 to 3,853 s each on 16 vCPUs (AMD EPYC, Intel Xeon).", "r²SCAN+rVV10 relaxation of the film alone, in VASP, 6 runs (116 atoms): 166 to 534 s each on 16 vCPUs (AMD EPYC, Intel Xeon).", "the search for sites and paths with the learned potential PET-MAD-S 1.6, 5 runs (118 atoms): 1,599 to 3,761 s each on 16 vCPUs (AMD EPYC, Intel Xeon).", "r²SCAN+rVV10 relaxation of the gas at a site, in VASP, 40 runs (118 atoms): 328 to 3,512 s each on 16 vCPUs (AMD EPYC, Intel Xeon).", "r²SCAN+rVV10 search for the saddle at a top, in VASP, 19 runs (118 atoms): 824 to 16,129 s each on 16 vCPUs (AMD EPYC, Intel Xeon).", "r²SCAN+rVV10 relaxations from both sides of the highest top, in VASP, 5 runs (118 atoms): 3,542 to 6,182 s each on 16 vCPUs (AMD EPYC, Intel Xeon).", "single points in r²SCAN+rVV10, in VASP, 10 runs (116 atoms): 273 to 508 s each on 16 vCPUs (AMD EPYC, Intel Xeon).", "r²SCAN+rVV10 vibrations of the gas in the held film, in VASP, 10 runs (118 atoms): 1,606 to 3,322 s each on 16 vCPUs (AMD EPYC, Intel Xeon)."]}